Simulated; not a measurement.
{"formula": "Rb3Nb2AsSe11", "space_group": "Cc", "property": "the band gap in LAK, TASK, mTASK or HLE17, semilocal stand-ins for a hybrid", "method": {"name": "a meta-GGA made for gaps, starting from the crystal as relaxed in r²SCAN+rVV10", "program": "VASP 6.6.1", "settings": {"functional": "mTASK"}, "run_in": "mTASK", "in_general": "Each meta-GGA is self-consistent on the ground state's structure and magnetic order, without spin–orbit coupling. Against measured gaps, our mean signed errors for s–p semiconductors and for insulators over 4.5 eV were: TASK +0.1 and −0.5 eV, mTASK +0.4 and +0.5, LAK −0.2 and −2.4, HLE17 −0.3 and −1.7, and r²SCAN −0.6 and −2.5. All were low for oxides with empty d shells, and TASK averaged −0.7 in oxides and fluorides. VASP gives the levels, and our own scripts find the band edges. Any check in GPAW calls Libxc through a wrapper of our own for LAK and HLE17, and makes some of its PAW files afresh."}, "values": {"band_gap_in_mTASK_in_eV": 1.93, "excess_of_the_least_direct_gap_over_the_band_gap_in_mTASK_in_eV": 0.03}, "structure": {"cell": {"a": 15.099, "b": 13.216, "c": 10.045, "beta": 99.97}, "sites": [["Rb", "4a", 0, 0.0676, 0], ["Rb", "4a", 0.1114, 0.4211, 0.7562], ["Rb", "4a", 0.2482, 0.0783, 0.6703], ["Nb", "4a", 0.1993, 0.2283, 0.2735], ["Nb", "4a", 0.3822, 0.2957, 0.0871], ["As", "4a", 0.4641, 0.1577, 0.8219], ["Se", "4a", 0.0334, 0.168, 0.6738], ["Se", "4a", 0.0882, 0.3101, 0.0775], ["Se", "4a", 0.1176, 0.343, 0.4311], ["Se", "4a", 0.1298, 0.0792, 0.3315], ["Se", "4a", 0.2028, 0.2056, 0.0145], ["Se", "4a", 0.296, 0.4635, 0.0263], ["Se", "4a", 0.3052, 0.4059, 0.2493], ["Se", "4a", 0.3307, 0.2514, 0.4792], ["Se", "4a", 0.3679, 0.1613, 0.2927], ["Se", "4a", 0.3948, 0.3198, 0.8294], ["Se", "4a", 0.3943, 0.1, 0.0102]], "relaxed_in": "r²SCAN+rVV10", "starting_structure": "a measured one from the Crystallography Open Database"}, "notes_on_the_results": {"notes": ["Band gap in mTASK, by VASP, on the structure that r²SCAN+rVV10 gave: 1.93 eV, indirect, from Γ to a point near k = (0.78, 0.07, −0.58). The least direct gap is 1.96 eV, at a point near k = (0.44, 0.07, 0.33). Here k is in the reciprocal axes of the conventional cell.", "Band gap in r²SCAN+rVV10 itself, by our DFT code in the ground state: 1.43 eV, indirect, from Γ to a point near k = (0.88, 0.06, −0.54)."]}, "run_times": {"this_calculation": ["VASP, mTASK ground state and band-edge search (34 atoms, 12 k-points): 44 min on 16 vCPUs (AMD EPYC)."]}}